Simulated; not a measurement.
{"formula": "Ba2Bi2O2Te3", "space_group": "C2/m", "property": "electronic permittivity and Born charges", "method": {"name": "HSE06 perturbation theory, with the ions held, on the structure from r²SCAN+rVV10", "program": "dft", "known_error": "In our tests of HSE06 on 19 crystals without moments, the electronic permittivity was typically 2% from the measured one, and at worst 35% too low."}, "notes": ["The indices and the reflectance, at normal incidence, hold well below the gap and above the vibrations, and the polarisability is by Clausius and Mossotti's relation. A single permittivity is a mean over directions, and the single index and the reflectance follow from the mean electronic permittivity. The principal indices are listed lowest first, and the birefringence is their spread.", "Tensors have x along a and y in the plane of a and b, and a Born tensor is that of the atom at its site's listed position, with a row for each direction of the field. An element's sites are numbered in the structure's order.", "The structure's stability wasn't tested in HSE06.", "The values leave out spin–orbit coupling.", "The remaining notes are on the crystal's structure and ground state.", "Without spin–orbit coupling, the gap in r²SCAN+rVV10 of a compound of Pb, Bi or Po can be far wider than the real one, as it is in PbTe and Bi₂Te₃.", "With spin–orbit coupling a gap in r²SCAN+rVV10 is usually too narrow, so it needn't be nearer the real one than the gap without."], "caution": "Some of these results are doubtful; see the notes after them.", "values": {"electronic_permittivity": 10.2, "refractive_index": 3.19, "principal_refractive_indices": [2.368, 3.265, 3.782], "birefringence": 1.415, "reflectance_below_the_gap": 0.273, "electronic_polarisability_Å3_per_formula_unit": 48.5, "electronic_permittivity_tensor": [[9.2, 0, 2.29], [0, 14.3, 0], [2.29, 0, 7.07]], "born_charges_e": [{"site": "Ba", "mean": 3.15, "tensor": [[2.8, 0, 0.95], [0, 2.94, 0], [0.16, 0, 3.72]]}, {"site": "Bi", "mean": 5.14, "tensor": [[4.53, 0, 0.51], [0, 7.52, 0], [0.75, 0, 3.36]]}, {"site": "O", "mean": -2.9, "tensor": [[-2.56, 0, 0.47], [0, -2.51, 0], [0.76, 0, -3.62]]}, {"site": "Te1", "mean": -3.83, "tensor": [[-3.58, 0, -1.45], [0, -5.62, 0], [-1.58, 0, -2.29]]}, {"site": "Te2", "mean": -3.48, "tensor": [[-2.98, 0, -1.2], [0, -5.14, 0], [-0.89, 0, -2.32]]}]}, "structure": {"cell": {"a": 14.518, "b": 4.378, "c": 9.961, "beta": 121.57}, "sites": [["Ba", "4i", 0.1124, 0, 0.4072], ["Bi", "4i", 0.3136, 0, 0.8603], ["O", "4i", 0.3126, 0, 0.648], ["Te", "2a", 0, 0, 0], ["Te", "4i", 0.3637, 0, 0.2655]], "relaxed_in": "r²SCAN+rVV10", "starting_structure": "a calculated one, made by putting other elements into a structure from the Materials Project or the Crystallography Open Database and relaxing it with the learned potential PET-OMat"}, "ground_state": {"method": "r²SCAN+rVV10", "program": "dft", "energy_above_hull_meV_per_atom": 0, "magnetic_order": "none"}, "notes_on_the_results": {"notes": ["Those differ slightly, which adds to the error of any difference between the runs, and can by itself fail a check.", "The field's first k-mesh was too coarse, so HSE06's response is from a finer one."]}, "run_times": {"this_property": ["HSE06 single point (9 atoms, 24 k-points): 15 s on 16 vCPUs (AMD EPYC).", "HSE06 DFPT permittivity and Born charges with their ground state (9 atoms, 24 k-points): 17 min on 16 vCPUs (AMD EPYC).", "r²SCAN DFPT permittivity and Born charges with their ground state (9 atoms, 24 k-points): 44 s on 16 vCPUs (AMD EPYC).", "r²SCAN DFPT permittivity and Born charges with their ground state (9 atoms, 60 k-points, 270-point k-mesh for the density and further k-points of its own for the field's response): 73 s on 16 vCPUs (AMD EPYC).", "HSE06 DFPT permittivity and Born charges with their ground state (9 atoms, 81 k-points, further k-points of its own for the field's response): 8.7 min on 32 vCPUs (AMD EPYC).", "Together these used 9.9 vCPU-hours."]}}